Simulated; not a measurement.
{"formula": "ScCrMnC2", "space_group": "C2/m", "property": "orbital make-up of the electronic states", "method": {"name": "r²SCAN, with Löwdin's projections of the states", "program": "our DFT code", "known_error": "In our tests on 61 crystals, our DFT code and VASP agreed within 0.05 eV on a centre and 1 point on a share nine times in ten, but another choice of orbitals often changes a share by 10 to 60% of itself, and typically moves a centre by 0.1 eV, or by 0.3 for an early metal's d and 0.7 for a metal's p."}, "notes": ["Our DFT code projects the states on free atoms' orbitals, made orthogonal by Löwdin's method, and our own script averages over energy, so counts and shares are approximate.", "A shell's centre is the mean energy of the middle 80% of its filled states, over all its element's atoms, and its marks are the means around their 10% and 90% points. Its count includes its share of the bonds, so a formally empty shell has one too.", "Energies are from the Fermi level, and states are counted down to −12 eV, or −17 for Sc 3d, Cr 3d and C 2p. A shell may have gaps between its marks, so its centre is a mean and needn't be a level. Weight in a distant band can pull a mark far out, and the centre too.", "Densities of states are of both spins, and are converged to about 5%, except beside narrow peaks and in dips. Those at the Fermi level are averaged over about 0.1 eV, so beside a steep edge they take in its tail.", "The rest of the states lies in shells that aren't named, such as most elements' outer s, or in no orbital, as between the atoms. Most metals' empty p shells aren't projected on, so their neighbours' counts and shares take in part of that weight.", "The d shell of Sc is wide enough to take in part of the neighbours' states, so its weight in the filled states and at the Fermi level can be too high.", "The remaining notes are on the crystal's structure and ground state.", "r²SCAN puts the magnetic metals Cr, Fe and Co too low in energy beside many of their compounds, so one that has been made can seem unstable, most of all where that element is among its competing phases.", "r²SCAN can give a metal moments that are too large, or that the real one lacks, and can choose the wrong order."], "values": {"filled_shells": {"Sc 3d": {"electrons_per_atom": 1.8, "centre_eV": -2.86, "lower_mark_eV": null, "upper_mark_eV": -0.5}, "Cr 3d": {"electrons_per_atom": 5.1, "centre_eV": -2.61, "lower_mark_eV": -6.6, "upper_mark_eV": -0.5}, "Mn 3d": {"electrons_per_atom": 5.7, "centre_eV": -2.77, "lower_mark_eV": -5.7, "upper_mark_eV": -0.8}, "C 2p": {"electrons_per_atom": 3.4, "centre_eV": -4.2, "lower_mark_eV": -5.9, "upper_mark_eV": -2.5}}, "states_at_the_fermi_level_per_eV_per_atom": 0.31, "mean_states_per_eV_per_atom_in_ranges_from_the_fermi_level": {"−1.5 to 0 eV": 0.58, "−0.3 to 0 eV": 0.3, "0 to 0.3 eV": 0.39, "0 to 1.5 eV": 0.64}, "shares_at_the_fermi_level_percent": {"Mn 3d": 36, "Cr 3d": 32, "Sc 3d": 18, "C 2p": 7, "the rest": 6}, "states_at_the_fermi_level_per_eV_per_atom_of_its_element": {"Sc 3d": 0.28, "Cr 3d": 0.5, "Mn 3d": 0.57, "C 2p": 0.057}}, "structure": {"cell": {"a": 11.411, "b": 3.203, "c": 7.81, "beta": 127.57}, "sites": [["Sc", "4i", 0.1934, 0, 0.1179], ["Cr", "4i", 0.3614, 0, 0.5977], ["Mn", "4i", 0.0549, 0, 0.682], ["C", "4i", 0.177, 0, 0.5829], ["C", "4i", 0.4153, 0, 0.1599]], "relaxed_in": "r²SCAN", "starting_structure": "a calculated one from the Alexandria database"}, "ground_state": {"method": "r²SCAN", "program": "our DFT code", "energy_above_hull_meV_per_atom": 104, "magnetic_order": "antiferromagnetic"}, "notes_on_the_results": {"notes": ["Part of Sc 3d lies far down, among the s bands, which pull its lower mark down to −8.5 eV, so that isn't given as a value.", "Within 1.5 eV of the Fermi level the density of states, per eV and atom and averaged over about 0.1 eV, is highest (0.81) at +0.70 eV. Within 1.5 eV of the Fermi level it is lowest (0.28) at −0.10 eV."]}, "run_times": {"this_property": ["Our DFT code, r²SCAN single point with density of states (20 atoms, 432 k-points, 2,646-point k-mesh for the density of states, spin-polarised): 3.6 min on 16 vCPUs (Intel Xeon)."]}}